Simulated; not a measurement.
{"material": "amorphous Lu₀.₈Hf₀.₂O₁.₆ on GaN", "family": "amorphous insulators on GaN and silicon carbide", "design": {"channel": "GaN", "host": "Lu", "guest": "Hf", "share": 0.2, "nitrogen": 0}, "what": "one cell of amorphous Lu₀.₈Hf₀.₂O₁.₆", "formula": "Hf8Lu32O64", "method": "Quenched from the melt with the learned potential PET-MAD, which also gave the vibrations, and relaxed with its cell in r²SCAN (our DFT code). The gap with vibrations is from one snapshot, so its difference from the gap at rest is noisy. A gap is at Γ. It passes over one filled level for every 20 anions, and up to as many empty ones that are spread over fewer than ten atoms. The optical permittivity is from r²SCAN in VASP.", "check_against_measurements": {"summary": "Barriers for holes were compared with 18 photoemission values from three groups, mostly of simple oxides on GaN. A change of insulator within one group's values was 0.63 eV off, against 1.03 eV for predicting no change, but among the metal oxides alone it was hardly better than predicting no change. Barriers for electrons failed the same check (1.6 eV off, no better than no change), and oxynitrides, the interface's own dipole and the other properties are unchecked.", "properties": {"barrier for holes": {"bar": "missed, with an error in a change of 0.63 eV, where 0.5 was allowed and predicting no change gives 1.03", "least_change_taken_as_resolved": "0.65 eV"}}, "failed": {"barrier for electrons": "an error in a change of 1.63 eV, against a bar of 0.50 and 1.60 for predicting no change"}}, "caveats": ["The hybrid's gaps of these glasses can miss those of real films by about 2 eV either way. Silica's is 9.9 eV against a measured 8.9 (Afanas'ev and Stesmans, 2000), and MgO's barriers on GaN are 2.3 eV for holes and 0.1 for electrons, against a measured 1.2 and 2.8 (Supardan and colleagues, 2019)."], "caution": "Some of these results are doubtful; see the notes after them.", "quench_ps": 14.4, "partly_crystallised": true, "density_g_cm3": 9.718, "optical_permittivity_zz": 3.874, "gap_ev": {"r2scan": 4.167, "hse06": 5.343, "dielectric_dependent_pbe0": 6.154, "dielectric_dependent_pbe0_with_vibrations": 5.797}, "cations": {"Hf": {"anions_around": 6.375, "median_bond_angstrom": 2.133}, "Lu": {"anions_around": 6.438, "median_bond_angstrom": 2.25}}, "largest_force_left_ev_angstrom": 0.035, "structure_from_learned_potential": {"lattice_angstrom": [[11.163, 0.0, 0.0], [0.0, 11.163, 0.0], [0.0, 0.0, 11.163]], "sites_fractional": [["O", 0.6265, 0.2725, 0.026], ["O", 0.1521, 0.3192, 0.8595], ["Lu", 0.3001, 0.021, 0.1485], ["O", 0.1756, 0.9387, 0.2815], ["Hf", 0.3019, 0.8467, 0.4087], ["Lu", 0.6818, 0.6837, 0.0201], ["O", 0.8766, 0.2323, 0.8592], ["O", 0.4172, 0.9724, 0.3084], ["Lu", 0.4787, 0.4887, 0.0335], ["O", 0.7166, 0.6241, 0.3992], ["O", 0.0195, 0.9982, 0.5126], ["Lu", 0.569, 0.7345, 0.5073], ["Lu", 0.5957, 0.9518, 0.2272], ["O", 0.9539, 0.1232, 0.1621], ["O", 0.33, 0.194, 0.2444], ["Lu", 0.8958, 0.0579, 0.7659], ["Lu", 0.9323, 0.3247, 0.4413], ["O", 0.5084, 0.439, 0.2188], ["Lu", 0.3801, 0.605, 0.2549], ["O", 0.7666, 0.41, 0.5353], ["Lu", 0.7642, 0.3908, 0.9381], ["Lu", 0.8314, 0.3187, 0.6911], ["Hf", 0.6984, 0.8327, 0.7708], ["Hf", 0.0038, 0.8399, 0.5991], ["O", 0.1309, 0.5632, 0.8655], ["Lu", 0.6376, 0.4385, 0.3964], ["O", 0.8648, 0.311, 0.0814], ["O", 0.0095, 0.2587, 0.6284], ["Lu", 0.5517, 0.5205, 0.7398], ["O", 0.9219, 0.7369, 0.4664], ["O", 0.7248, 0.8036, 0.1594], ["Lu", 0.9535, 0.6468, 0.8862], ["O", 0.794, 0.3641, 0.2943], ["Hf", 0.2055, 0.4478, 0.9827], ["O", 0.5272, 0.0786, 0.5424], ["O", 0.3873, 0.7917, 0.5764], ["Lu", 0.3926, 0.7522, 0.957], ["Hf", 0.1481, 0.9354, 0.9056], ["O", 0.4791, 0.0529, 0.0774], ["O", 0.959, 0.6497, 0.2356], ["O", 0.2985, 0.573, 0.0744], ["Hf", 0.8233, 0.7519, 0.3108], ["Lu", 0.4905, 0.2477, 0.1567], ["O", 0.2805, 0.4793, 0.3678], ["Lu", 0.5627, 0.2316, 0.6593], ["O", 0.6913, 0.8746, 0.3876], ["O", 0.2582, 0.8569, 0.0548], ["Lu", 0.2722, 0.6921, 0.6929], ["O", 0.3974, 0.608, 0.8249], ["O", 0.2907, 0.8496, 0.8114], ["O", 0.751, 0.151, 0.6489], ["O", 0.8951, 0.476, 0.7871], ["Lu", 0.4038, 0.9701, 0.6711], ["Lu", 0.0798, 0.4381, 0.7144], ["O", 0.5926, 0.8888, 0.6379], ["O", 0.1016, 0.3772, 0.106], ["O", 0.3596, 0.3419, 0.0003], ["O", 0.6816, 0.6654, 0.6826], ["O", 0.726, 0.0461, 0.1109], ["Lu", 0.1506, 0.1315, 0.5646], ["O", 0.0412, 0.4356, 0.3318], ["O", 0.2845, 0.2488, 0.4772], ["O", 0.9371, 0.8809, 0.2277], ["Lu", 0.1183, 0.5856, 0.4357], ["Lu", 0.3649, 0.4154, 0.536], ["O", 0.5129, 0.544, 0.5396], ["O", 0.5688, 0.8099, 0.8984], ["O", 0.4498, 0.7468, 0.3563], ["O", 0.9865, 0.0313, 0.9374], ["O", 0.2199, 0.7055, 0.3073], ["Lu", 0.8389, 0.5958, 0.582], ["O", 0.841, 0.5536, 0.0276], ["Lu", 0.8642, 0.9211, 0.0415], ["Hf", 0.4198, 0.1374, 0.4114], ["O", 0.6604, 0.3591, 0.765], ["Lu", 0.3213, 0.2134, 0.8461], ["O", 0.2188, 0.526, 0.6077], ["Lu", 0.6137, 0.0939, 0.9478], ["O", 0.9664, 0.6926, 0.7016], ["O", 0.5152, 0.3016, 0.4705], ["O", 0.162, 0.7677, 0.5348], ["Lu", 0.004, 0.035, 0.3259], ["O", 0.3017, 0.0104, 0.5012], ["O", 0.5898, 0.1493, 0.2863], ["Lu", 0.9276, 0.4661, 0.1799], ["O", 0.2125, 0.0922, 0.984], ["O", 0.4915, 0.1136, 0.7991], ["O", 0.8285, 0.1262, 0.3736], ["O", 0.81, 0.7712, 0.9094], ["Lu", 0.1932, 0.3211, 0.2994], ["O", 0.2549, 0.0946, 0.7212], ["O", 0.8294, 0.9078, 0.648], ["Hf", 0.7887, 0.1925, 0.2069], ["O", 0.075, 0.203, 0.3843], ["O", 0.5029, 0.6695, 0.0984], ["Lu", 0.0143, 0.2122, 0.9972], ["O", 0.7496, 0.9894, 0.866], ["O", 0.9899, 0.4861, 0.5472], ["O", 0.038, 0.8058, 0.9906], ["Lu", 0.7165, 0.0149, 0.5197], ["O", 0.6216, 0.5263, 0.9236], ["O", 0.0591, 0.9334, 0.7454], ["Lu", 0.1014, 0.7849, 0.1769], ["O", 0.4149, 0.3507, 0.7148]]}, "structure_after_r2scan": {"lattice_angstrom": [[11.138, -0.084, 0.312], [-0.084, 11.112, 0.177], [0.312, 0.177, 11.127]], "sites_fractional": [["O", 0.6071, 0.3011, 0.0407], ["O", 0.159, 0.3282, 0.8593], ["Lu", 0.3162, 0.0301, 0.1458], ["O", 0.1925, 0.9337, 0.2791], ["Hf", 0.3006, 0.8375, 0.4118], ["Lu", 0.6717, 0.687, 0.02], ["O", 0.8121, 0.2175, 0.8659], ["O", 0.4243, 0.9732, 0.3208], ["Lu", 0.4958, 0.4648, 0.036], ["O", 0.7232, 0.6259, 0.3916], ["O", 0.0314, 0.9861, 0.5028], ["Lu", 0.5683, 0.7337, 0.5002], ["Lu", 0.6078, 0.958, 0.2255], ["O", 0.0097, 0.1768, 0.1867], ["O", 0.3329, 0.1963, 0.2602], ["Lu", 0.8876, 0.067, 0.7602], ["Lu", 0.9265, 0.3068, 0.4431], ["O", 0.5132, 0.4478, 0.228], ["Lu", 0.371, 0.6021, 0.248], ["O", 0.7498, 0.4043, 0.5353], ["Lu", 0.7618, 0.3968, 0.9422], ["Lu", 0.8237, 0.3263, 0.6946], ["Hf", 0.6973, 0.8279, 0.7631], ["Hf", 0.9983, 0.8355, 0.5993], ["O", 0.1297, 0.5765, 0.8338], ["Lu", 0.6362, 0.4463, 0.3923], ["O", 0.8694, 0.3099, 0.0741], ["O", 0.9986, 0.2312, 0.6647], ["Lu", 0.5403, 0.5166, 0.7384], ["O", 0.9272, 0.7361, 0.4571], ["O", 0.7286, 0.8082, 0.1534], ["Lu", 0.9495, 0.6457, 0.8839], ["O", 0.7933, 0.3572, 0.2942], ["Hf", 0.2185, 0.4817, 0.9619], ["O", 0.5218, 0.0808, 0.5462], ["O", 0.39, 0.7812, 0.5778], ["Lu", 0.3803, 0.7442, 0.9563], ["Hf", 0.1586, 0.9568, 0.8925], ["O", 0.5029, 0.0659, 0.0927], ["O", 0.9606, 0.6557, 0.2204], ["O", 0.2531, 0.6145, 0.0776], ["Hf", 0.8334, 0.7607, 0.3017], ["Lu", 0.5161, 0.2493, 0.2086], ["O", 0.2679, 0.46, 0.3555], ["Lu", 0.5636, 0.2349, 0.6535], ["O", 0.6955, 0.8738, 0.3856], ["O", 0.2636, 0.878, 0.0415], ["Lu", 0.2595, 0.6787, 0.6945], ["O", 0.3739, 0.5826, 0.8434], ["O", 0.2852, 0.8354, 0.8059], ["O", 0.7494, 0.1595, 0.6339], ["O", 0.9062, 0.4581, 0.8105], ["Lu", 0.4074, 0.9544, 0.6791], ["Lu", 0.0782, 0.424, 0.715], ["O", 0.5917, 0.8878, 0.6343], ["O", 0.101, 0.4042, 0.0887], ["O", 0.348, 0.3604, 0.9973], ["O", 0.6729, 0.6634, 0.6677], ["O", 0.7578, 0.0585, 0.1029], ["Lu", 0.1417, 0.1091, 0.5952], ["O", 0.0284, 0.4319, 0.33], ["O", 0.2911, 0.226, 0.5385], ["O", 0.949, 0.8952, 0.2159], ["Lu", 0.1145, 0.5715, 0.4359], ["Lu", 0.3597, 0.4067, 0.524], ["O", 0.5114, 0.5356, 0.5325], ["O", 0.5596, 0.7962, 0.8881], ["O", 0.4452, 0.7368, 0.3516], ["O", 0.9929, 0.0484, 0.9315], ["O", 0.2136, 0.7023, 0.315], ["Lu", 0.8286, 0.5948, 0.5652], ["O", 0.8279, 0.5592, 0.0337], ["Lu", 0.8692, 0.9129, 0.0245], ["Hf", 0.3977, 0.1263, 0.432], ["O", 0.6498, 0.3627, 0.7688], ["Lu", 0.3286, 0.223, 0.8526], ["O", 0.2144, 0.5159, 0.5962], ["Lu", 0.6383, 0.1224, 0.9435], ["O", 0.9337, 0.6885, 0.698], ["O", 0.5026, 0.2945, 0.4313], ["O", 0.1582, 0.7551, 0.5447], ["Lu", 0.0306, 0.0371, 0.3234], ["O", 0.2922, 0.9913, 0.5221], ["O", 0.6367, 0.1358, 0.293], ["Lu", 0.9269, 0.4697, 0.174], ["O", 0.2157, 0.1118, 0.9983], ["O", 0.499, 0.1241, 0.8066], ["O", 0.8545, 0.1224, 0.3795], ["O", 0.8069, 0.7694, 0.9013], ["Lu", 0.1719, 0.3164, 0.2663], ["O", 0.2522, 0.0736, 0.7612], ["O", 0.8275, 0.9168, 0.6401], ["Hf", 0.8128, 0.1892, 0.2137], ["O", 0.0936, 0.2069, 0.4108], ["O", 0.4882, 0.655, 0.0918], ["Lu", 0.0342, 0.2254, 0.9966], ["O", 0.741, 0.9805, 0.8645], ["O", 0.9738, 0.4643, 0.5591], ["O", 0.0409, 0.8087, 0.9775], ["Lu", 0.714, 0.0194, 0.5115], ["O", 0.6237, 0.5362, 0.9127], ["O", 0.0556, 0.9423, 0.7347], ["Lu", 0.1153, 0.781, 0.1624], ["O", 0.4167, 0.3555, 0.7081]]}, "notes_on_the_results": {"known_limit": "Against 12 measured cases on GaN and SiC, ten of this method's conduction edges were within about 0.8 eV, as often high as low. MgO's was about 3 eV too low, and that of an oxide of Al and Ti 1.5 eV too high. So a change in the barrier for electrons between insulators was no better than predicting none. "}, "run_times": ["r²SCAN and HSE06 on the channel's crystal in our DFT code (4 atoms): 11 s on 16 vCPUs (Intel Xeon).", "melt, quench and vibrations of the glass with PET-MAD, 6 runs (104 atoms): 2,492 to 2,646 s each on 4 vCPUs (AMD EPYC).", "r²SCAN relaxation of the glass in our DFT code, 6 runs (104 atoms): 141 to 782 s each on 16 vCPUs (AMD EPYC, Intel Xeon).", "levels of the glass in our DFT code, once with HSE06 and twice with dielectric-dependent PBE0, 6 runs (104 atoms): 577 to 1,160 s each on 16 vCPUs (AMD EPYC, Intel Xeon).", "melt and quench of the insulator on the channel with PET-MAD, 10 runs (281 atoms): 1,081 to 1,818 s each on 16 vCPUs (AMD EPYC).", "r²SCAN relaxation of the stack in our DFT code, 10 runs (371 atoms): 365 to 853 s each on 16 vCPUs (AMD EPYC, Intel Xeon)."]}